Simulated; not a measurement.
{"title": "SiHCl₃(g) → SiHCl₂* + Cl*, at whichever two nearby dimer atoms give the lowest path (bare Si and bare Si) on Si(001)-2×1, calculated in a cell of four dimers", "sort": "dissociative adsorption", "process": "epitaxy on Si from the vapour, or its doping, pretreatment or contamination", "equation": "SiHCl₃(g) → SiHCl₂* + Cl*", "surface": "Si(001)-2×1, calculated in a cell of four dimers: rows of dimers, four to a cell. It is clean. The site is whichever two nearby dimer atoms give the lowest path (Si and Si), which are bare. In the equation, * marks a group on the surface.", "molecules": ["trichlorosilane"], "series": [{"series": "dissociative adsorption, as the face changes (reaction: SiHCl₃(g) → SiHCl₂* + Cl*; crystal: Si; cover of the other sites: none; at whichever two nearby dimer atoms give the lowest path (bare Si and bare Si))", "what_changes": "the face", "here": "(001)-2×1 in a cell of four dimers"}, {"series": "dissociative adsorption, as the reaction changes (crystal: Si; face: (001)-2×1 in a cell of four dimers; cover of the other sites: none; at whichever two nearby dimer atoms give the lowest path (bare Si and bare Si))", "what_changes": "the reaction", "here": "SiHCl₃(g) → SiHCl₂* + Cl*"}], "method": {"slab": "The slab has 7 atomic layers, and was built at the bulk's r²SCAN+rVV10 lattice constants. Its lowest two layers are held, as is the underside's ending of H. The top's reconstruction and cover were chosen, and weren't tested against others. For this record DFT relaxed all but the 32 held atoms of the slab's 72 (Si₅₆H₁₆), in a periodic cell of 10.87 by 10.87 Å at 90° (1.18 nm²) that is 27.5 Å high.", "dft": "Plane-wave PAW DFT in our DFT code, with a cutoff of 510 eV (around which the plane waves fade out), a 2×2 mesh of k-points shifted from Γ by 0.5 and 0.5 of a step, Gaussian smearing of 0.02 eV and a dipole correction. Each gas is one molecule in a box, at the same cutoff. Structures were converged on r²SCAN+rVV10's own forces, to 0.03 eV/Å unless a doubt says otherwise, by our optimiser, in which a learned potential only chooses the next point. Each energy is then a single point with a search for lower electronic states, magnetic ones included. The values in HSE06-D3(BJ), rev-vdW-DF2 and RPBE are such single points on r²SCAN+rVV10's structures, and not those methods' own minima or saddles. RPBE has no dispersion term, so can put a state that dispersion binds, as it does a large adsorbed molecule, far too high.", "search": "Paths were searched with the potential PET-MAD (PET-MAD-S 1.6, learned from r²SCAN without spin), with D3(BJ) added. From 10 choices of reacting atoms it relaxed 112 poses with the bonds half made, tried to climb from 16 of them to saddles, and drove the bonds from 10 other starts, and found 5 paths, repeats included. The choices were of these sorts: the two halves go to the two atoms of one dimer; the two halves go to neighbouring atoms of two dimers in one row; the two halves go to facing atoms of two dimer rows; the two halves go to opposite ends of two neighbouring dimers. 3 of the lowest paths were then tried in DFT. The record gives one that runs downhill from the gas if there is one, and otherwise the lowest, preferring those without side reactions. Each saddle has a negative curvature in DFT, and was followed down on both sides. A lower path, or another reaction altogether, may exist. Any barrier between the gas and the path's start wasn't searched for in DFT.", "zero_point_terms": "They are harmonic, from the vibrations of 11 atoms at and around the reacting bonds, with all the others held. Each is for r²SCAN+rVV10's own states, and needn't suit a method whose value is between others.", "warnings": "The optimiser's points go through the program's interface for dynamics, which can warn of a trajectory's energy whenever the search jumps to an unrelated structure. A real change of electronic state at a given structure shows against its single point, and is then listed as a doubt."}, "known_errors": ["This sort of step missed our check against measurements. Against 3 measured activation energies of hydrides' and HCl's sticking on Si(001) and Ge(001), with zero-point terms added and the lowest of our mechanisms for each, r²SCAN+rVV10 was off by 0.33 eV on average (98% of their mean size), and too low in each. On the same structures the error was 0.26 eV (77%) in HSE06-D3(BJ), 0.21 eV (62%) in rev-vdW-DF2, 0.19 eV (57%) in RPBE. An apparent activation energy of sticking is only a rough measure of the saddle's energy from the gas.", "In 94 random steps of this kind, a second search with two to four times the tries found a path more than 0.1 eV lower, or one with no barrier, in 6, where barriers averaged 1.0 eV. Six slower ones hadn't ended, and neither search can find a mechanism that wasn't among its routes.", "On our structures, mostly of non-metals, VASP's single points repeated 133 of r²SCAN+rVV10's barriers to 0.008 eV on average (1% of their mean size), and 159 reaction energies to 0.012 eV (1%). A finer k-mesh moved such values by under 0.01 eV on average (under 1%), and by 0.17 eV at most.", "Energies are electronic ones, extrapolated to no smearing, with no zero-point, thermal or entropy terms and no spin–orbit coupling. They hold for this slab and coverage, and the slab's size wasn't varied for this case."], "reacting_bonds": {"site_and_mechanism": "the two halves go to the two atoms of one dimer", "bonds_to_form": ["Si73–Si8", "Cl74–Si6"], "bonds_to_break": ["Si73–Cl74"]}, "outcome": "One saddle was found on the path.", "values": [{"quantity": "barrier", "definition": "The energy of the saddle less that of the path's start.", "eV": {"r²SCAN+rVV10": 0.14, "HSE06-D3(BJ)": 0.1, "rev-vdW-DF2": 0.16, "RPBE": 0.23}, "agreement": "The slab's 3 methods with dispersion span 0.06 eV, or 43% of r²SCAN+rVV10's value.", "zero_point_term_to_add_eV": {"r²SCAN+rVV10": -0.01}}, {"quantity": "saddle's energy from the gas", "definition": "The energy of the saddle less that of the reactants apart. It's negative where the saddle lies below the gas's level.", "eV": {"r²SCAN+rVV10": -0.26, "HSE06-D3(BJ)": -0.44, "rev-vdW-DF2": -0.24, "RPBE": 0.38}, "agreement": "The slab's 3 methods with dispersion agree on the sign, and span 0.20 eV, or 77% of r²SCAN+rVV10's value. RPBE, without dispersion, has the opposite sign to r²SCAN+rVV10.", "zero_point_term_to_add_eV": {"r²SCAN+rVV10": 0.0}}, {"quantity": "reverse barrier", "definition": "The energy of the saddle less that of the path's end.", "eV": {"r²SCAN+rVV10": 2.19, "HSE06-D3(BJ)": 2.22, "rev-vdW-DF2": 2.06, "RPBE": 1.9}, "agreement": "The slab's 3 methods with dispersion span 0.16 eV, or 7% of r²SCAN+rVV10's value.", "zero_point_term_to_add_eV": {"r²SCAN+rVV10": -0.03}}, {"quantity": "largest rise", "definition": "Each method's own largest rise from one state to a later one, between the reactants and the products, among the states that it calculated. In r²SCAN+rVV10 it's from the path's start to the saddle.", "eV": {"r²SCAN+rVV10": 0.14, "HSE06-D3(BJ)": 0.1, "rev-vdW-DF2": 0.16, "RPBE": 0.38}, "agreement": "The slab's 3 methods with dispersion span 0.06 eV, or 43% of r²SCAN+rVV10's value.", "zero_point_term_to_add_eV": {"r²SCAN+rVV10": -0.01}}, {"quantity": "adsorption energy", "definition": "The energy of the path's start less that of the reactants apart. It's negative where the gas binds, before it reacts. Only places near the reacting sites were searched.", "eV": {"r²SCAN+rVV10": -0.4, "HSE06-D3(BJ)": -0.54, "rev-vdW-DF2": -0.39, "RPBE": 0.15}, "agreement": "The slab's 3 methods with dispersion agree on the sign, and span 0.15 eV, or 38% of r²SCAN+rVV10's value. RPBE, without dispersion, has the opposite sign to r²SCAN+rVV10.", "zero_point_term_to_add_eV": {"r²SCAN+rVV10": 0.01}}, {"quantity": "reaction energy", "definition": "The energy of the path's end less that of the reactants apart. It's negative where the step releases energy. The product is the minimum in which this path ends, and may not be the lowest.", "eV": {"r²SCAN+rVV10": -2.45, "HSE06-D3(BJ)": -2.66, "rev-vdW-DF2": -2.3, "RPBE": -1.52}, "agreement": "The slab's 3 methods with dispersion agree on the sign, and span 0.36 eV, or 15% of r²SCAN+rVV10's value. RPBE, without dispersion, has the same sign as r²SCAN+rVV10.", "zero_point_term_to_add_eV": {"r²SCAN+rVV10": 0.03}}], "rate_constants": {"about": "log₁₀ of rates in s⁻¹ over one saddle at one site, by harmonic transition-state theory. Each takes its method's energies, and r²SCAN+rVV10's quantum vibrations of the atoms that the zero-point terms cover, with those under 50 cm⁻¹ raised to that. The spread is that of the methods with dispersion. It isn't the whole error, since tunnelling, other paths, anharmonic motion and the other atoms' entropy are left out. None is given where a barrier is too low for the theory, or from a molecule that the method binds by under 3kT. They haven't been checked against measurements, and aren't rates of growth or etching.", "tables": [{"of": "From the gas over the saddle. It's for a free site and an ideal gas at 1 Torr, and holds while adsorbed molecules mostly desorb again. None is given where they would mostly fill the site.", "rates": [{"celsius": 400, "log10_per_second": {"r²SCAN+rVV10": 2.4, "HSE06-D3(BJ)": 3.7, "rev-vdW-DF2": 2.2, "RPBE": -2.4}, "spread_in_decades": 1.5}, {"celsius": 600, "log10_per_second": {"r²SCAN+rVV10": 2.2, "HSE06-D3(BJ)": 3.2, "rev-vdW-DF2": 2.0, "RPBE": -1.6}, "spread_in_decades": 1.2}, {"celsius": 800, "log10_per_second": {"r²SCAN+rVV10": 2.0, "HSE06-D3(BJ)": 2.9, "rev-vdW-DF2": 1.9, "RPBE": -1.0}, "spread_in_decades": 1.0}, {"celsius": 1000, "log10_per_second": {"r²SCAN+rVV10": 2.0, "HSE06-D3(BJ)": 2.7, "rev-vdW-DF2": 1.9, "RPBE": -0.6}, "spread_in_decades": 0.8}]}, {"of": "From the path's start over the saddle. The molecule can desorb instead, so this doesn't rank gases by how readily they react.", "rates": [{"celsius": 400, "log10_per_second": {"r²SCAN+rVV10": 10.8, "HSE06-D3(BJ)": 11.1, "rev-vdW-DF2": 10.6, "RPBE": null}, "spread_in_decades": 0.5}, {"celsius": 600, "log10_per_second": {"r²SCAN+rVV10": 11.0, "HSE06-D3(BJ)": 11.2, "rev-vdW-DF2": 10.9, "RPBE": null}, "spread_in_decades": 0.3}, {"celsius": 800, "log10_per_second": {"r²SCAN+rVV10": 11.2, "HSE06-D3(BJ)": 11.3, "rev-vdW-DF2": 11.1, "RPBE": null}, "spread_in_decades": 0.2}, {"celsius": 1000, "log10_per_second": {"r²SCAN+rVV10": 11.3, "HSE06-D3(BJ)": 11.4, "rev-vdW-DF2": 11.2, "RPBE": null}, "spread_in_decades": 0.2}]}, {"of": "Backwards from the path's end over the saddle.", "rates": [{"celsius": 400, "log10_per_second": {"r²SCAN+rVV10": -3.9, "HSE06-D3(BJ)": -4.1, "rev-vdW-DF2": -2.9, "RPBE": -1.7}, "spread_in_decades": 1.2}, {"celsius": 600, "log10_per_second": {"r²SCAN+rVV10": -0.1, "HSE06-D3(BJ)": -0.3, "rev-vdW-DF2": 0.6, "RPBE": 1.5}, "spread_in_decades": 0.9}, {"celsius": 800, "log10_per_second": {"r²SCAN+rVV10": 2.2, "HSE06-D3(BJ)": 2.1, "rev-vdW-DF2": 2.8, "RPBE": 3.6}, "spread_in_decades": 0.7}, {"celsius": 1000, "log10_per_second": {"r²SCAN+rVV10": 3.8, "HSE06-D3(BJ)": 3.7, "rev-vdW-DF2": 4.3, "RPBE": 5.0}, "spread_in_decades": 0.6}]}]}, "notes": ["A separate search over sites and conformers found no product of this equation alone that lies more than 0.05 eV below this path's.", "HSE06-D3(BJ)'s values are less sure, since the program warned of the surface before the step, the path's start, the saddle and the path's end (dispersion reference change)."], "states": {"about": "All of these are r²SCAN+rVV10's, unless a key names another method. An atom's number is its place in the cell, and a bonded neighbour is any atom within about 1.3 times the sum of the covalent radii, which at a saddle can be a mere contact. Energies count from the surface before the step, with any arriving gas far away. An imaginary wavenumber is from DFT's curvature along a direction that the optimiser's model gave, so its size is a lower limit. Stiff vibrations are the harmonic ones above 1300 cm⁻¹, of the atoms around the reacting bonds alone. Bader's charges are left out where their basins were doubtful, and on a slab with covalent bonds between like atoms, where their signs can mislead. Löwdin's are on another scale, and are too positive by the electrons that their orbitals miss, as their mean shows. A slab's gap and edges are those of the whole thin slab at its k-points, surface states and underside included, so they aren't the material's own. Those points omit Γ, so they can overstate even the slab's gap, and serve only to compare states. Where a molecule has no bound empty level, its LUMO is a state of its box. The dipole is the whole cell's, and is positive where its positive end is on top.", "in_order": [{"state": "the surface before the step", "is": "a minimum", "bonded_neighbours_Å": {"Si6": "Si13 2.33, Si12 2.33, Si8 2.34", "Si8": "Si6 2.34, Si14 2.38, Si16 2.38"}, "loewdin_charges_e": {"Si6": 0.24, "Si8": -0.12, "mean of all atoms": 0.04}, "gap_eV": {"r²SCAN+rVV10": 0.45, "HSE06-D3(BJ)": 0.8}, "band_edges_from_the_vacuum_eV": {"r²SCAN+rVV10": {"highest_filled": -5.34, "lowest_empty": -4.9}, "HSE06-D3(BJ)": {"highest_filled": -5.5, "lowest_empty": -4.7}}, "dipole_e_Å": -0.16}, {"state": "the arriving gas", "is": "a molecule of SiHCl₃", "lengths_Å": {"Si73–Cl74": 2.03}, "stiff_vibrations_per_cm": [2303], "bonded_neighbours_Å": {"Si73": "H77 1.47, Cl76 2.03, Cl74 2.03, Cl75 2.03", "Cl74": "Si73 2.03"}, "loewdin_charges_e": {"Si73": 1.09, "Cl74": -0.22, "mean of all atoms": 0.07}, "homo_lumo_gap_eV": {"r²SCAN+rVV10": 7.45, "HSE06-D3(BJ)": 8.21}}, {"state": "the path's start", "is": "a minimum", "energy_eV": -0.4, "lengths_Å": {"Si73–Si8": 3.83, "Cl74–Si6": 2.73, "Si73–Cl74": 2.08}, "stiff_vibrations_per_cm": [2324], "bonded_neighbours_Å": {"Si6": "Si13 2.34, Si12 2.34, Si8 2.38", "Si8": "Si6 2.38, Si16 2.39, Si14 2.39", "Si73": "H77 1.46, Cl75 2.02, Cl76 2.03, Cl74 2.08", "Cl74": "Si73 2.08"}, "loewdin_charges_e": {"Si6": 0.25, "Si8": -0.19, "Si73": 1.07, "Cl74": -0.13, "mean of all atoms": 0.04}, "gap_eV": {"r²SCAN+rVV10": 0.54, "HSE06-D3(BJ)": 0.9}, "dipole_e_Å": 0.11}, {"state": "the saddle", "is": "a saddle", "energy_eV": -0.26, "lengths_Å": {"Si73–Si8": 3.05, "Cl74–Si6": 2.4, "Si73–Cl74": 2.16}, "angles_deg": {"Cl74–Si73–Si8": 81, "Si73–Cl74–Si6": 104}, "imaginary_wavenumber_per_cm": 83, "stiff_vibrations_per_cm": [2300], "bonded_neighbours_Å": {"Si6": "Si13 2.35, Si12 2.35, Si8 2.37, Cl74 2.40", "Si8": "Si16 2.37, Si14 2.37, Si6 2.37", "Si73": "H77 1.46, Cl75 2.03, Cl76 2.06, Cl74 2.16", "Cl74": "Si73 2.16, Si6 2.40"}, "loewdin_charges_e": {"Si6": 0.27, "Si8": -0.18, "Si73": 0.99, "Cl74": -0.06, "mean of all atoms": 0.04}, "gap_eV": {"r²SCAN+rVV10": 0.58, "HSE06-D3(BJ)": 0.94}, "dipole_e_Å": -0.07}, {"state": "the path's end", "is": "a minimum", "energy_eV": -2.45, "lengths_Å": {"Si73–Si8": 2.33, "Cl74–Si6": 2.08, "Si73–Cl74": 4.03}, "stiff_vibrations_per_cm": [2242], "bonded_neighbours_Å": {"Si6": "Cl74 2.08, Si13 2.36, Si12 2.36, Si8 2.41", "Si8": "Si73 2.33, Si14 2.35, Si16 2.35, Si6 2.41", "Si73": "H77 1.48, Cl76 2.06, Cl75 2.07, Si8 2.33", "Cl74": "Si6 2.08"}, "loewdin_charges_e": {"Si6": 0.38, "Si8": -0.01, "Si73": 0.81, "Cl74": -0.23, "mean of all atoms": 0.04}, "gap_eV": {"r²SCAN+rVV10": 0.64, "HSE06-D3(BJ)": 1.0}, "dipole_e_Å": -0.22}]}, "structures": {"about": "Positions in Å of the reacting groups and the atoms that hold them, with the vacuum along +z. The slab is periodic in its plane, so two bonded atoms may be printed a cell apart. The minima and saddles are r²SCAN+rVV10's.", "the path's start": "Si6 6.10 6.10 14.62; Si8 7.72 7.71 15.28; Si12 6.95 4.09 13.77; Si13 4.08 6.95 13.78; Si14 9.36 6.79 13.79; Si16 6.80 9.35 13.81; Si73 6.29 6.14 18.46; Cl74 5.18 5.16 17.01; Cl75 5.65 8.06 18.58; Cl76 5.92 5.18 20.21; H77 7.71 6.05 18.11", "the saddle": "Si6 6.05 6.05 14.68; Si8 7.69 7.69 15.18; Si12 6.95 4.08 13.78; Si13 4.08 6.95 13.78; Si14 9.38 6.79 13.78; Si16 6.79 9.39 13.79; Si73 7.00 6.92 18.04; Cl74 5.64 5.61 17.01; Cl75 6.32 8.84 18.12; Cl76 6.59 6.20 19.93; H77 8.41 6.59 17.85", "the path's end": "Si6 5.89 5.90 14.94; Si8 7.59 7.60 14.95; Si12 6.92 4.11 13.79; Si13 4.10 6.93 13.79; Si14 9.43 6.74 13.75; Si16 6.73 9.42 13.73; Si73 8.10 8.40 17.07; Cl74 5.40 5.41 16.90; Cl75 9.73 9.67 16.92; Cl76 6.49 9.48 17.75; H77 8.44 7.40 18.11"}, "run_times": ["relaxations with the learned potential PET-MAD and D3(BJ) (72 atoms): 24 s on 8 vCPUs (AMD EPYC).", "r²SCAN+rVV10 relaxation in our DFT code, with the learned potential PET-MAD choosing the steps, 9 runs (72 to 77 atoms): 53 to 126 s each on 16 vCPUs (AMD EPYC, Intel Xeon 6975P-C, Intel Xeon Platinum 8488C).", "r²SCAN+rVV10 single point in our DFT code, with a search for lower electronic states, 12 runs (72 to 77 atoms): 66 to 290 s each on 16 vCPUs (AMD EPYC, Intel Xeon, Intel Xeon 6975P-C).", "search for the step's paths with the learned potential PET-MAD and D3(BJ) (77 atoms): 1,093 s on 16 vCPUs (Intel Xeon).", "r²SCAN+rVV10 relaxation of a molecule in our DFT code, with the learned potential PET-MAD choosing the steps (5 atoms): 15 s on 8 vCPUs (AMD EPYC).", "r²SCAN+rVV10 single point of a molecule in our DFT code, with a search for lower electronic states (5 atoms): 18 s on 8 vCPUs (AMD EPYC).", "r²SCAN+rVV10 search for saddles and their ends in our DFT code, with the learned potential PET-MAD choosing the steps (77 atoms): 584 s on 16 vCPUs (AMD EPYC).", "rev-vdW-DF2 single point of a molecule in our DFT code, with a search for lower electronic states (5 atoms): 12 s on 8 vCPUs (AMD EPYC).", "RPBE single point of a molecule in our DFT code, with a search for lower electronic states (5 atoms): 7 s on 8 vCPUs (AMD EPYC).", "HSE06-D3(BJ) single point of a molecule in our DFT code, with a search for lower electronic states (5 atoms): 16 s on 8 vCPUs (AMD EPYC).", "rev-vdW-DF2 single point in our DFT code, with a search for lower electronic states (72 atoms): 64 s on 16 vCPUs (AMD EPYC).", "RPBE single point in our DFT code, with a search for lower electronic states (72 atoms): 32 s on 16 vCPUs (AMD EPYC).", "HSE06-D3(BJ) single point in our DFT code, with a search for lower electronic states (72 atoms): 20 s on one H200.", "rev-vdW-DF2 single points on 3 structures in our DFT code, with a search for lower electronic states (77 atoms): 207 s on 16 vCPUs (AMD EPYC).", "RPBE single points on 3 structures in our DFT code, with a search for lower electronic states (77 atoms): 194 s on 16 vCPUs (AMD EPYC).", "HSE06-D3(BJ) single points on 3 structures in our DFT code, with a search for lower electronic states (77 atoms): 36 s on one H200.", "r²SCAN+rVV10 force constants by finite differences in our DFT code, 4 runs (72 to 77 atoms): 234 to 560 s each on 16 vCPUs (AMD EPYC).", "r²SCAN+rVV10 force constants by finite differences in our DFT code (5 atoms): 65 s on 8 vCPUs (AMD EPYC).", "search for the lowest product with the learned potential PET-MAD and D3(BJ) (77 atoms): 281 s on 16 vCPUs (AMD EPYC)."]}